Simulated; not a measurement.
{"formula": "Ta6VMn5", "space_group": "Cmmm", "property": "magnetic ground state among collinear orders", "method": {"name": "r²SCAN", "program": "dft", "known_error": "On metals of V to Ni other than oxides and halides in our tests, it told rightly whether a magnet has a net moment or is an antiferromagnet in 82 of 96, made strong magnets' net moments 14% too large on average, and gave moments to 13 of 22 that have no magnetic order. Its competing phases and elements may have used any of our builds. Put on one zero, their energies agreed within 0.13 meV per atom in nine of ten, but about one magnetic run in fifty ended in another state."}, "notes": ["The moments are spins alone, and a site's is that within a sphere whose radius is about 0.4 of its atom's shortest bond.", "A label such as Ta1 counts that element's sites, in the structure's order.", "The values with spin–orbit coupling rest on a further run, with no atom moved and the spins started along c. All the others leave it out.", "Moments that are too large can reverse the polarisation's sign, as they do in iron.", "In our tests r²SCAN made most magnetic metals' net moments too large, a few by over half. A weak moment can be several times too large, and even a large one may not be real."], "caution": "Some of these results are doubtful; see the notes after them.", "values": {"magnetic_order": "ferromagnetic", "kind_of_order_is_decided_in_this_method": true, "net_moment_μB_per_formula_unit": 1.63, "magnetisation_T": 0.11, "site_moments_μB": {"Ta1": -0.08, "Ta2": -0.08, "V": 1.05, "Mn1": 0.26, "Mn2": 0.32, "Mn3": 0.14}, "spin_polarisation_at_fermi_level_percent": -50, "with_spin_orbit": {"sizes_of_spin_moments_μB": {"V": 1.12, "Mn": {"from": 0.15, "to": 0.33}}, "net_spin_moment_μB_per_formula_unit": 1.81}, "without_it_on_the_same_k_points": {"sizes_of_spin_moments_μB": {"V": 1.01, "Mn": {"from": 0.14, "to": 0.31}}, "net_spin_moment_μB_per_formula_unit": 1.59}, "list_of_orders": [{"order": "parallel spins", "energy_meV_per_magnetic_atom": 0}, {"order": "spins opposed in none of the V–V pairs at 6.14 Å and all at 6.85 Å", "energy_meV_per_magnetic_atom": 50}, {"order": "spins opposed in all of the V–V pairs at 6.14 Å and all at 6.85 Å", "energy_meV_per_magnetic_atom": 69}, {"order": "no moments", "energy_meV_per_magnetic_atom": 106}]}, "structure": {"cell": {"a": 4.329, "b": 12.991, "c": 6.139}, "sites": [["Ta", "4k", 0, 0, 0.2534], ["Ta", "8n", 0, 0.3316, 0.252], ["V", "2b", 0.5, 0, 0], ["Mn", "2c", 0.5, 0, 0.5], ["Mn", "4i", 0, 0.1663, 0], ["Mn", "4j", 0, 0.1675, 0.5]], "relaxed_in": "r²SCAN", "starting_structure": "a calculated one from the Alexandria database"}, "ground_state": {"method": "r²SCAN", "program": "dft", "energy_above_hull_meV_per_atom": 42}, "notes_on_the_results": {"notes": ["By their coarse meshes of k-points, the list's energies can be several meV off.", "The polarisation is averaged over about 0.1 eV, and is negative since it favours the minority spin.", "This is the lowest state found from 21 collinear starts. The list's distances and energies, per V, are from rougher runs with fewer k-points, on the structure relaxed from parallel spins. With the two compared states relaxed and with the full k-points, the best other state lies 47 meV per V higher."]}}